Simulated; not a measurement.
{"formula": "NaCaB5O6(OH)6·5H2O", "space_group": "P-1", "property": "the elastic constants, and the bulk, shear and Young's moduli", "method": {"name": "small strains, starting from the crystal as relaxed in revTPSS", "program": "VASP 6.6.1", "run_in": "revTPSS", "as_run": ["VASP strained the relaxed crystal, in revTPSS."], "by_quantity": ["bulk modulus: revTPSS, Hill's mean"], "in_general": "The cell is strained slightly along each independent direction, its atoms are relaxed, and the elastic constants are read from the stresses, in the ground state's own method and magnetic order. The moduli are Hill's means for a dense polycrystal at 0 K. They say how a perfect crystal gives at first, and nothing of when it yields or breaks. Our DFT code, VASP or ABINIT gives the forces and stresses, and our own scripts fit the constants to them. Outside our DFT code they also relax the atoms, and they correct VASP's stress for its cutoff."}, "notes": ["VASP strained the relaxed crystal, in revTPSS."], "structure": {"cell": {"a": 6.702, "b": 8.89, "c": 12.942, "alpha": 105.13, "beta": 90.35, "gamma": 109.54}, "sites": [["Na", "2i", 0.2436, 0.4713, 0.0014], ["Ca", "2i", 0.3055, 0.1397, 0.5251], ["H", "2i", 0.029, 0.789, 0.5513], ["H", "2i", 0.0908, 0.5753, 0.8393], ["H", "2i", 0.0755, 0.0806, 0.7074], ["H", "2i", 0.0997, 0.0976, 0.9194], ["H", "2i", 0.1263, 0.1466, 0.1122], ["H", "2i", 0.1112, 0.3902, 0.3219], ["H", "2i", 0.1413, 0.8204, 0.8162], ["H", "2i", 0.1894, 0.4259, 0.6298], ["H", "2i", 0.3022, 0.0711, 0.7272], ["H", "2i", 0.3364, 0.1881, 0.9716], ["H", "2i", 0.2835, 0.584, 0.4741], ["H", "2i", 0.3223, 0.8019, 0.0897], ["H", "2i", 0.3295, 0.7918, 0.9643], ["H", "2i", 0.4334, 0.5288, 0.6413], ["H", "2i", 0.3974, 0.3612, 0.8028], ["H", "2i", 0.496, 0.4467, 0.1798], ["B", "2i", 0.0998, 0.6558, 0.2292], ["B", "2i", 0.2156, 0.7682, 0.4256], ["B", "2i", 0.2114, 0.189, 0.2753], ["B", "2i", 0.3288, 0.9526, 0.2996], ["B", "2i", 0.4316, 0.8226, 0.7697], ["O", "2i", 0.0019, 0.4766, 0.8606], ["O", "2i", 0.0603, 0.1138, 0.1744], ["O", "2i", 0.0723, 0.8427, 0.4934], ["O", "2i", 0.0868, 0.6321, 0.3299], ["O", "2i", 0.1517, 0.3149, 0.3529], ["O", "2i", 0.1895, 0.1874, 0.9805], ["O", "2i", 0.2074, 0.8036, 0.2102], ["O", "2i", 0.2081, 0.065, 0.3311], ["O", "2i", 0.2289, 0.1427, 0.7091], ["O", "2i", 0.2465, 0.7614, 0.8169], ["O", "2i", 0.3239, 0.4253, 0.6003], ["O", "2i", 0.3329, 0.7042, 0.489], ["O", "2i", 0.376, 0.9028, 0.3937], ["O", "2i", 0.3879, 0.7654, 0.0239], ["O", "2i", 0.431, 0.264, 0.2419], ["O", "2i", 0.4692, 0.9657, 0.7413], ["O", "2i", 0.48, 0.4654, 0.8565]], "relaxed_in": "revTPSS", "starting_structure": "a measured one from the Crystallography Open Database"}, "values": {"bulk_modulus_in_GPa": 31, "shear_modulus_in_GPa": 16, "Young's_modulus_in_GPa": 41}, "notes_on_the_results": {"notes": ["Elastic constants in GPa (atoms relaxed under strains of about 1%, x along a and y in the plane of a and b): C₁₁ = 69.1, C₁₂ = 13.6, C₁₃ = 14.9, C₂₂ = 64.7, C₂₃ = 19.9, C₃₃ = 58.3, C₄₄ = 16.0, C₅₅ = 13.7, C₆₆ = 10.9, C₁₄ = 2.4, C₁₅ = −0.6, C₁₆ = 3.3, C₂₄ = −4.1, C₂₅ = 1.3, C₂₆ = 8.5, C₃₄ = 0.4, C₃₅ = −1.2, C₃₆ = 4.2, C₄₅ = 3.3, C₄₆ = 0.7, C₅₆ = −0.8.", "A polycrystal, by Hill's mean: bulk modulus 30.7 GPa, shear modulus 16.2 GPa, Young's modulus 41.2 GPa, Poisson's ratio 0.28."]}, "run_times": {"this_calculation": ["The learned potential PET-OMat, finite-difference Hessian to precondition DFT's relaxation, 13 runs (80 atoms): 46 to 63 s each on 4 vCPUs (Intel Xeon), summing to 11 min.", "VASP, revTPSS relaxation in a fixed cell for the elastic constants, 13 runs (80 atoms, 30 k-points): from 48 min (6 steps) to 2.3 h (14 steps) on 32 vCPUs (AMD EPYC), summing to 16 h.", "Together these used 517 vCPU-hours."]}}